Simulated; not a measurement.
{"formula": "C14H14O3S", "space_group": "P-1", "property": "band gap", "method": {"name": "HSE06, without phonons or spin–orbit coupling, but for the values that name the coupling", "program": "dft", "known_error": ""}, "notes": ["Coordinates of k are in the reciprocal axes of the conventional cell."], "structure": {"cell": {"a": 6.862, "b": 8.09, "c": 10.791, "alpha": 78.54, "beta": 84.48, "gamma": 84.99}, "sites": [["C", "2i", 0.0206, 0.2542, 0.0384], ["C", "2i", 0.0421, 0.7211, 0.7289], ["C", "2i", 0.0544, 0.7688, 0.0732], ["C", "2i", 0.0677, 0.1766, 0.831], ["C", "2i", 0.1096, 0.6869, 0.8606], ["C", "2i", 0.1279, 0.6814, 0.5004], ["C", "2i", 0.1477, 0.6084, 0.6418], ["C", "2i", 0.2229, 0.2199, 0.0494], ["C", "2i", 0.2613, 0.8277, 0.4606], ["C", "2i", 0.2686, 0.1452, 0.8424], ["C", "2i", 0.2901, 0.6094, 0.8847], ["C", "2i", 0.3448, 0.1686, 0.9519], ["C", "2i", 0.367, 0.5837, 0.6557], ["C", "2i", 0.4303, 0.5603, 0.7883], ["H", "2i", 0.0059, 0.1577, 0.7464], ["H", "2i", 0.0242, 0.277, 0.5174], ["H", "2i", 0.0618, 0.8554, 0.6894], ["H", "2i", 0.088, 0.4841, 0.6675], ["H", "2i", 0.1149, 0.2933, 0.2681], ["H", "2i", 0.1757, 0.5828, 0.4457], ["H", "2i", 0.2096, 0.7442, 0.0851], ["H", "2i", 0.1959, 0.948, 0.4814], ["H", "2i", 0.2886, 0.2386, 0.1323], ["H", "2i", 0.3207, 0.847, 0.362], ["H", "2i", 0.3376, 0.5813, 0.9801], ["H", "2i", 0.3623, 0.1017, 0.7669], ["H", "2i", 0.4319, 0.4788, 0.6123], ["H", "2i", 0.5009, 0.1469, 0.9619], ["O", "2i", 0.3557, 0.2726, 0.5151], ["O", "2i", 0.4008, 0.4974, 0.1918], ["O", "2i", 0.4764, 0.8962, 0.6376], ["S", "2i", 0.4666, 0.7723, 0.5586]], "relaxed_in": "r²SCAN+rVV10", "starting_structure": "a measured one from the Crystallography Open Database"}, "values": {"band_gap_eV": 3.51, "gap_type": "direct", "valence_top_at": "zone-boundary point k = (0, 0, 0.5)", "conduction_bottom_at": "zone-boundary point k = (0, 0, 0.5)", "least_direct_gap_eV": 3.51, "band_gap_with_spin_orbit_eV": 3.51}, "ground_state": {"method": "r²SCAN+rVV10", "program": "dft", "energy_above_hull_meV_per_atom": 191, "band_gap_eV": 2.82, "magnetic_order": "none"}, "notes_on_the_results": {"notes": ["Spin–orbit coupling doesn't change the gap in r²SCAN on this structure, and so is taken not to change HSE06's.", "The remaining notes are on the crystal's structure and ground state.", "Its volume ends 6% smaller than in the measured structure from which it began. The calculation leaves out thermal and zero-point expansion."]}, "run_times": {"this_property": ["HSE06 single point with band energies (64 atoms, 18 k-points, bands at 6 k-points): 48 s on 32 vCPUs (Intel Xeon).", "r²SCAN single point, 2 runs (64 atoms): 15 s (18 k-points) and 22 s (72 k-points) on 16 vCPUs (Intel Xeon).", "r²SCAN single point with band energies, 2 runs (64 atoms, 18 k-points): 35 s (bands at 45 k-points) and 42 s (bands at 95 k-points) on 16 vCPUs (Intel Xeon).", "r²SCAN+SOC single point with band energies (64 atoms, 18 k-points, with a search for the band edges over many further k-points): 17 s on 16 vCPUs (AMD EPYC).", "Together these used 61 vCPU-minutes.", "Of these, the runs added for a study of the band edges with spin–orbit coupling (methods run: r²SCAN, r²SCAN+SOC) used 35 vCPU-minutes.", "A calculation may also rest on runs that weren't added for it."]}}